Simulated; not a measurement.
{"formula": "V3(P2O7)2", "space_group": "P2_1/c", "property": "orbital make-up of the electronic states", "method": {"name": "r²SCAN+U (U = 1 eV on V), with Löwdin's projections of the states", "program": "our DFT code", "known_error": "In our tests on eleven compounds of Cr to Ni, VASP's U, which acts on other orbitals than our DFT code's, gave the d states 1 to 9 points more of the valence edge, in one made the lowest empty state another band's, and moved the d states' centre up by up to 0.4 eV and the anion's p down by up to 0.6 in the five where those were compared, while another choice of orbitals often changes a share by 10 to 60% of itself."}, "notes": ["Our DFT code projects the states on free atoms' orbitals, made orthogonal by Löwdin's method, and our own script averages over energy, so counts and shares are approximate.", "A shell's centre is the mean energy of the middle 80% of its filled states, over all its element's atoms, and its marks are the means around their 10% and 90% points. Its count includes its share of the bonds, so a formally empty shell has one too.", "What a shell has below the lowest energy that is counted, as in the 2s bands of N, O and F, is left out, so its count can be short.", "Energies are from the Fermi level, and states are counted down to −12 eV. A shell may have gaps between its marks, so its centre is a mean and needn't be a level. Weight in a distant band can pull a mark far out, and the centre too.", "The U lowers the filled states of the shell that it acts on and raises the empty ones, so these figures depend on its size.", "Densities of states are of both spins, and are converged to about 5%, except beside narrow peaks and in dips. Those at the Fermi level are averaged over about 0.1 eV, so beside a steep edge they take in its tail.", "The rest of the states lies in shells that aren't named, such as most elements' outer s, or in no orbital, as between the atoms. Most metals' empty p shells aren't projected on, so their neighbours' counts and shares take in part of that weight.", "The remaining notes are on the crystal's structure and ground state.", "r²SCAN+U can choose the wrong magnetic order, or give one to a crystal that really has none."], "caution": "The crystal's structure or ground state is in some doubt; see the notes after the results.", "values": {"filled_shells": {"V 3d": {"electrons_per_atom": 3.2, "centre_eV": -2.67, "lower_mark_eV": -7.5, "upper_mark_eV": -0.4}, "P 3p": {"electrons_per_atom": 1.0, "centre_eV": -7.96, "lower_mark_eV": -9.6, "upper_mark_eV": -4.9}, "O 2p": {"electrons_per_atom": 4.8, "centre_eV": -5.77, "lower_mark_eV": -8.9, "upper_mark_eV": -3.6}}, "states_at_the_fermi_level_per_eV_per_atom": 0.48, "mean_states_per_eV_per_atom_in_ranges_from_the_fermi_level": {"−1.5 to 0 eV": 0.15, "−0.3 to 0 eV": 0.17, "0 to 0.3 eV": 0.31, "0 to 1.5 eV": 0.062}, "shares_at_the_fermi_level_percent": {"V 3d": 86, "O 2p": 11, "P 3p": 1, "the rest": 1}, "states_at_the_fermi_level_per_eV_per_atom_of_its_element": {"V 3d": 2.92, "P 3p": 0.036, "O 2p": 0.078}}, "structure": {"cell": {"a": 7.228, "b": 7.833, "c": 9.396, "beta": 110.88}, "sites": [["V", "2a", 0, 0, 0], ["V", "4e", 0.1888, 0.1289, 0.5279], ["P", "4e", 0.1203, 0.7119, 0.8049], ["P", "4e", 0.402, 0.0521, 0.2949], ["O", "4e", -0.0025, 0.7143, 0.6334], ["O", "4e", 0.0382, 0.5807, 0.8915], ["O", "4e", 0.1475, 0.6187, 0.3809], ["O", "4e", 0.2695, 0.1219, 0.1383], ["O", "4e", 0.3243, 0.6384, 0.8067], ["O", "4e", 0.3706, 0.1574, 0.4196], ["O", "4e", 0.3833, 0.5231, 0.1823]], "relaxed_in": "r²SCAN+U (U = 1 eV on V)", "starting_structure": "a calculated one from the Materials Project"}, "ground_state": {"method": "r²SCAN+U", "program": "our DFT code", "energy_above_hull_meV_per_atom": 27, "magnetic_order": "antiferromagnetic", "kind_of_order_is_decided_in_this_method": false}, "notes_on_the_results": {"notes": ["Within 1.5 eV of the Fermi level the density of states, per eV and atom and averaged over about 0.1 eV, is highest (0.73) at the lower end of that range. Within 1.5 eV of the Fermi level it is lowest (0.000) at +1.20 eV.", "The remaining notes are on the crystal's structure and ground state.", "The magnetic order is undecided, since the lowest states are too close to rank with confidence.", "The electrons with a U may settle in several states, and this is the lowest that a search found in this cell.", "The ground state's Fermi level lies less than 0.1 eV above a gap of about 0.6 eV, with 2 electrons between them for every 42 atoms, and about 0.2 eV below a gap of about 1.9 eV, with 4 holes between them for every 42 atoms.", "The crystal comes out as a metal with its U, which suits insulators: a U favours moments, and an order of charges or orbitals that would open a gap can be missed."]}, "run_times": {"this_property": ["Our DFT code, r²SCAN+U single point with density of states, with its SCF unconverged (42 atoms, 120 k-points, 720-point k-mesh for the density of states, spin-polarised): 9.6 min on 16 vCPUs (AMD EPYC).", "Our DFT code, r²SCAN+U single point with density of states (42 atoms, 120 k-points, 720-point k-mesh for the density of states, spin-polarised): 20 min on 32 vCPUs (Intel Xeon).", "Together these used 13 vCPU-hours."]}}